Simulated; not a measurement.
{"formula": "Hg2GeF8", "space_group": "C2/m", "property": "refractive index and optical absorption", "method": {"name": "r²SCAN by independent particles, moved to HSE06's gap, without excitons, local fields, phonons or spin–orbit coupling", "program": "dft", "known_error": "In our tests on 54 crystals with direct gaps over 1.2 eV, it missed the refractive index measured below the gap by 3% on average, while Abbe numbers were about a quarter too high, and absorption near the edge was often only half the measured."}, "notes": ["If p, d or f levels of Hg form a band edge, spin–orbit coupling mixes them, which can brighten a weak or forbidden transition, though not one that parity forbids, and can shrink the spread between polarisations.", "The onsets share the error of HSE06's gap. In our tests on 31 oxides and halides of Zn, Cd, Ga, In, Ge, Sn or Sb, HSE06's gap was nearly always narrower than the measured one, by 0.55 eV on average.", "The remaining notes are on the crystal's structure and ground state.", "The gap of a halide in r²SCAN is typically 25 to 35% too narrow, by our tests.", "With spin–orbit coupling a gap in r²SCAN is usually too narrow, so it needn't be nearer the real one than the gap without."], "caution": "Some of these results are doubtful; see the notes after them.", "values": {"refractive_index_at_long_wavelengths": 1.63, "electronic_permittivity": 2.65, "refractive_index_at_589_nm": 1.65, "refractive_index_at_589_nm_by_polarisation": {"along b": 1.6, "nearly perpendicular to the bc plane": 1.67, "at 6° from c": 1.68}, "birefringence_at_long_wavelengths": 0.075, "birefringence_at_589_nm": 0.086, "abbe_number": 39, "onset_of_direct_absorption_at_1_per_μm_eV": 4.17, "onset_above_band_gap_eV": 0.71, "onset_of_direct_absorption_at_10_per_μm_eV": 5.37, "direct_absorption_at_589_nm_per_μm": 0, "efficiency_of_an_ideal_solar_cell_0.5_μm_thick_by_direct_absorption_percent": 0.0}, "structure": {"cell": {"a": 9.287, "b": 7.39, "c": 4.561, "beta": 109.12}, "sites": [["Hg", "4i", 0.3384, 0, 0.6415], ["Ge", "2a", 0, 0, 0], ["F", "4i", 0.1172, 0, 0.7601], ["F", "4i", 0.4071, 0, 0.196], ["F", "8j", 0.1234, 0.1709, 0.2428]], "relaxed_in": "r²SCAN", "starting_structure": "a calculated one from the Alexandria database"}, "ground_state": {"method": "r²SCAN", "program": "dft", "energy_above_hull_meV_per_atom": 9, "magnetic_order": "none"}, "notes_on_the_results": {"notes": ["Every transition is moved up by 1.32 eV, which makes the least direct gap 4.02 eV, as in HSE06. The band gap in HSE06 is 3.47 eV, and without phonons nothing is absorbed between the two.", "The transition across r²SCAN's least direct gap, at Γ, is forbidden or nearly so: its Kane energy 2|p|²/m is under 0.01 eV. The first transition at that point whose mean Kane energy is 1 eV or more lies 0.84 eV higher.", "Some polarisation reaches 1 per μm at 4.06 eV, and at 4.76 eV all of them do, a spread of 0.70 eV. The first polarisation lies at 4° from c and the last nearly perpendicular to the bc plane, 88° apart.", "Up to 11 eV, the mean ε₂, smoothed by 0.1 eV, has peaks of 1.4 at 7.2 eV, 1.4 at 8.7 eV and 1.5 at 9.7 eV.", "Spin–orbit coupling, which is left out, narrows the least direct gap by 0.20 eV, and may move the onsets by as much."]}, "run_times": {"this_property": ["HSE06 single point with band energies (11 atoms, 75 k-points, bands at 4 k-points): 15 s on 16 vCPUs (Intel Xeon).", "r²SCAN single point with independent-particle optics (11 atoms, 120 k-points, 60-point k-mesh for the optics, 88 bands, k·p interpolation between the k-points): 49 s on 4 vCPUs (Intel Xeon).", "r²SCAN single point with independent-particle optics (11 atoms, 120 k-points, 1 k-point for the optics, 18 empty bands): 14 s on 4 vCPUs (Intel Xeon).", "Together these used 8.2 vCPU-minutes."]}}